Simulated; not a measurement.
{"material": "V in Cu", "family": "solutes and stacking faults in copper", "design": {"metal": "Cu", "solute": "V"}, "subject": "A solute's effect on the intrinsic stacking fault of an fcc metal", "method": "The DFT code: r²SCAN with PAW at 420 eV and Gaussian smearing of 0.2 eV, extrapolated to none. Periodic stacks of six close-packed layers of four atoms, with and without an intrinsic fault, have their atoms relaxed in a fixed cell, on a mesh of 15×15×5 k-points, or 17×17×6 in Cu. A solute's volume comes from the stress in a cube of 108 atoms, which the learned potential PET-OMat relaxes first. It has 6×6×6 k-points, or 3×3×3 where a solute off centre leaves too little symmetry, which moved three solutes' volumes by 0.3 to 0.8 Å³. Solutes from Ti to Co, Nb to Ru and Ta to Os are given a starting spin. If PET-OMat finds that a rattle lowers any stack with the solute, all four start from its rattled minima. Those stacks, and the ones with spin in Ag or Au, have 11×11×4 k-points, or 13×13×5 in Cu. Those with Fe or Co have 9×9×3, which moved their unrelaxed slopes by under 0.2 mJ/m². They are also relaxed from four random fillings of that atom's d shell, and the lowest state counts.", "check_against_measurements": {"summary": "Six pure metals' faults were compared with the medians of electron microscopy's values (among them Cockayne 1971, Stobbs 1971, Jenkins 1972, Carter 1977, Mills 1989 and Balk 2001), and the ratio between two of them was about 30% off. Five solutes' slopes were 1.6 mJ/m² off for each at.%, against 2.7 for predicting no change: Sn in Ag (Ruff 1967), and in Cu, where ours were all steeper, Al (Carter 1977 and others), Mn (Phil. Mag. A 56, 161, 1987), Zn (Howie 1961) and Ge (J. Phys. Soc. Japan 18 Suppl. II, 118, 1963), the last two being single alloys of 8 to 10 at.% that we set against other studies' pure Cu. A sixth, Mg in Al (Kritzinger 1967), whose measured change is within its own error, was missed by 36. Those slopes took the pure metal as the zero. After tests in thicker stacks the third layer replaced it, and the same five are then 0.95 mJ/m² off, which is no fresh test. Differences between solutes were tested only within Cu, while nothing checks a solute in Au or the added volume.", "properties": {"slope of the stacking-fault energy": {"bar": "missed, with an error of 1.6 mJ/m² on five solutes in Cu and Ag, which is just at the bar and beats the 2.7 of predicting no change, though counting an imprecise measurement in Al would make both about 15, and the slope's zero has since been changed", "least_change_taken_as_resolved": "2.4 mJ/m² per at.%"}}}, "limits": "All is at 0 K. The solute takes the place of a metal atom and lies at random, so it doesn't gather at the fault, and whether it would dissolve or precipitate isn't tested. Each solute has six images of itself two bond lengths away in its layer, with their spins parallel. The third layer is the slope's zero, which leaves out whatever the solute does from afar, as by swelling the lattice. For six solutes in Cu, five of them picked since their third layer lay far from the pure metal's value, stacks of twelve layers gave slopes within 1.0 mJ/m² of these with their own farthest layer as the zero, and within 2.6 with the pure metal as the zero. All four slopes that were checked in Cu were 0.4 to 1.2 mJ/m² too negative, so the sign of a slope smaller than that is unsure. Lower states are sought only in the stacks with Fe or Co, from four other starts, which may miss one. Any other cell with spin starts from one state.", "values": [{"property": "volume that one dissolved atom adds", "value": 3.911, "unit": "Å³"}, {"property": "stacking-fault energy of the pure metal", "value": 51.074, "unit": "mJ/m²"}, {"property": "slope of the stacking-fault energy", "value": 0.309, "unit": "mJ/m² per at.%"}], "report": "Cu is fcc here, with a = 3.577 Å and a bulk modulus of 163 GPa.\nIn the grain, V (in place of one Cu, 12 neighbours at 2.56 Å and the next at 3.57, +1.9 µB) changes the volume by +3.91 Å³, or +34% of one Cu atom's. The learned potential PET-OMat relaxed that cell, and r²SCAN relaxed it further.\nAt 0 K, the intrinsic stacking fault of pure Cu costs 51.1 mJ/m². With V as a quarter of the first, second or third layer from the fault, it costs 54.5, 57.3 or 53.9. In so thin a stack the solute's images can shift all three alike, so the third is taken as the zero. A random solution has the first two's differences from it on both sides of the fault, so each at.% changes the fault's energy by +0.31 mJ/m².\nV started with a spin, and keeps 2.1 µB with no fault, and 2.1, 2.1 and 2.1 µB with one.", "cells": [{"cell": "clean grain", "dft_version": "0.2.0", "k_mesh": [6, 6, 6], "energy_eV": -716173.368090774, "stress_GPa": [[-0.0239, 0.0, -0.0], [0.0, -0.0239, -0.0], [-0.0, -0.0, -0.0239]], "total_site_moment_bohr_magnetons": 0.0, "start_made_by": "the ideal lattice", "start_angstrom": {"symbols": ["Cu", "Cu", "Cu", "Cu", "Cu", "Cu", "Cu", "Cu", "Cu", "Cu", "Cu", "Cu", "Cu", "Cu", "Cu", "Cu", "Cu", "Cu", "Cu", "Cu", "Cu", "Cu", "Cu", "Cu", "Cu", "Cu", "Cu", "Cu", "Cu", "Cu", "Cu", "Cu", "Cu", "Cu", "Cu", "Cu", "Cu", "Cu", "Cu", "Cu", "Cu", "Cu", "Cu", "Cu", "Cu", "Cu", "Cu", "Cu", "Cu", "Cu", "Cu", "Cu", "Cu", "Cu", "Cu", "Cu", "Cu", "Cu", "Cu", "Cu", "Cu", "Cu", "Cu", "Cu", "Cu", "Cu", "Cu", "Cu", "Cu", "Cu", "Cu", "Cu", "Cu", "Cu", "Cu", "Cu", "Cu", "Cu", "Cu", "Cu", "Cu", "Cu", "Cu", "Cu", "Cu", "Cu", "Cu", "Cu", "Cu", "Cu", "Cu", "Cu", "Cu", "Cu", "Cu", "Cu", "Cu", "Cu", "Cu", "Cu", "Cu", "Cu", "Cu", "Cu", "Cu", "Cu", "Cu", "Cu"], "cell": [[10.7304, 0.0, 0.0], [0.0, 10.7304, 0.0], [0.0, 0.0, 10.7304]], "positions": [[0.0, 0.0, 0.0], [0.0, 1.7884, 1.7884], [1.7884, 0.0, 1.7884], [1.7884, 1.7884, 0.0], [0.0, 0.0, 3.5768], [0.0, 1.7884, 5.3652], [1.7884, 0.0, 5.3652], [1.7884, 1.7884, 3.5768], [0.0, 0.0, 7.1536], [0.0, 1.7884, 8.942], [1.7884, 0.0, 8.942], [1.7884, 1.7884, 7.1536], [0.0, 3.5768, 0.0], [0.0, 5.3652, 1.7884], [1.7884, 3.5768, 1.7884], [1.7884, 5.3652, 0.0], [0.0, 3.5768, 3.5768], [0.0, 5.3652, 5.3652], [1.7884, 3.5768, 5.3652], [1.7884, 5.3652, 3.5768], [0.0, 3.5768, 7.1536], [0.0, 5.3652, 8.942], [1.7884, 3.5768, 8.942], [1.7884, 5.3652, 7.1536], [0.0, 7.1536, 0.0], [0.0, 8.942, 1.7884], [1.7884, 7.1536, 1.7884], [1.7884, 8.942, 0.0], [0.0, 7.1536, 3.5768], [0.0, 8.942, 5.3652], [1.7884, 7.1536, 5.3652], [1.7884, 8.942, 3.5768], [0.0, 7.1536, 7.1536], [0.0, 8.942, 8.942], [1.7884, 7.1536, 8.942], [1.7884, 8.942, 7.1536], [3.5768, 0.0, 0.0], [3.5768, 1.7884, 1.7884], [5.3652, 0.0, 1.7884], [5.3652, 1.7884, 0.0], [3.5768, 0.0, 3.5768], [3.5768, 1.7884, 5.3652], [5.3652, 0.0, 5.3652], [5.3652, 1.7884, 3.5768], [3.5768, 0.0, 7.1536], [3.5768, 1.7884, 8.942], [5.3652, 0.0, 8.942], [5.3652, 1.7884, 7.1536], [3.5768, 3.5768, 0.0], [3.5768, 5.3652, 1.7884], [5.3652, 3.5768, 1.7884], [5.3652, 5.3652, 0.0], [3.5768, 3.5768, 3.5768], [3.5768, 5.3652, 5.3652], [5.3652, 3.5768, 5.3652], [5.3652, 5.3652, 3.5768], [3.5768, 3.5768, 7.1536], [3.5768, 5.3652, 8.942], [5.3652, 3.5768, 8.942], [5.3652, 5.3652, 7.1536], [3.5768, 7.1536, 0.0], [3.5768, 8.942, 1.7884], [5.3652, 7.1536, 1.7884], [5.3652, 8.942, 0.0], [3.5768, 7.1536, 3.5768], [3.5768, 8.942, 5.3652], [5.3652, 7.1536, 5.3652], [5.3652, 8.942, 3.5768], [3.5768, 7.1536, 7.1536], [3.5768, 8.942, 8.942], [5.3652, 7.1536, 8.942], [5.3652, 8.942, 7.1536], [7.1536, 0.0, 0.0], [7.1536, 1.7884, 1.7884], [8.942, 0.0, 1.7884], [8.942, 1.7884, 0.0], [7.1536, 0.0, 3.5768], [7.1536, 1.7884, 5.3652], [8.942, 0.0, 5.3652], [8.942, 1.7884, 3.5768], [7.1536, 0.0, 7.1536], [7.1536, 1.7884, 8.942], [8.942, 0.0, 8.942], [8.942, 1.7884, 7.1536], [7.1536, 3.5768, 0.0], [7.1536, 5.3652, 1.7884], [8.942, 3.5768, 1.7884], [8.942, 5.3652, 0.0], [7.1536, 3.5768, 3.5768], [7.1536, 5.3652, 5.3652], [8.942, 3.5768, 5.3652], [8.942, 5.3652, 3.5768], [7.1536, 3.5768, 7.1536], [7.1536, 5.3652, 8.942], [8.942, 3.5768, 8.942], [8.942, 5.3652, 7.1536], [7.1536, 7.1536, 0.0], [7.1536, 8.942, 1.7884], [8.942, 7.1536, 1.7884], [8.942, 8.942, 0.0], [7.1536, 7.1536, 3.5768], [7.1536, 8.942, 5.3652], [8.942, 7.1536, 5.3652], [8.942, 8.942, 3.5768], [7.1536, 7.1536, 7.1536], [7.1536, 8.942, 8.942], [8.942, 7.1536, 8.942], [8.942, 8.942, 7.1536]]}, "relaxed_by_dft_angstrom": {"symbols": ["Cu", "Cu", "Cu", "Cu", "Cu", "Cu", "Cu", "Cu", "Cu", "Cu", "Cu", "Cu", "Cu", "Cu", "Cu", "Cu", "Cu", "Cu", "Cu", "Cu", "Cu", "Cu", "Cu", "Cu", "Cu", "Cu", "Cu", "Cu", "Cu", "Cu", "Cu", "Cu", "Cu", "Cu", "Cu", "Cu", "Cu", "Cu", "Cu", "Cu", "Cu", "Cu", "Cu", "Cu", "Cu", "Cu", "Cu", "Cu", "Cu", "Cu", "Cu", "Cu", "Cu", "Cu", "Cu", "Cu", "Cu", "Cu", "Cu", "Cu", "Cu", "Cu", "Cu", "Cu", "Cu", "Cu", "Cu", "Cu", "Cu", "Cu", "Cu", "Cu", "Cu", "Cu", "Cu", "Cu", "Cu", "Cu", "Cu", "Cu", "Cu", "Cu", "Cu", "Cu", "Cu", "Cu", "Cu", "Cu", "Cu", "Cu", "Cu", "Cu", "Cu", "Cu", "Cu", "Cu", "Cu", "Cu", "Cu", "Cu", "Cu", "Cu", "Cu", "Cu", "Cu", "Cu", "Cu", "Cu"], "cell": [[10.7304, 0.0, 0.0], [0.0, 10.7304, 0.0], [0.0, 0.0, 10.7304]], "positions": [[-0.0, -0.0, -0.0], [-0.0, 1.7884, 1.7884], [1.7884, -0.0, 1.7884], [1.7884, 1.7884, -0.0], [-0.0, -0.0, 3.5768], [-0.0, 1.7884, 5.3652], [1.7884, -0.0, 5.3652], [1.7884, 1.7884, 3.5768], [-0.0, -0.0, 7.1536], [-0.0, 1.7884, 8.942], [1.7884, -0.0, 8.942], [1.7884, 1.7884, 7.1536], [-0.0, 3.5768, -0.0], [-0.0, 5.3652, 1.7884], [1.7884, 3.5768, 1.7884], [1.7884, 5.3652, -0.0], [-0.0, 3.5768, 3.5768], [-0.0, 5.3652, 5.3652], [1.7884, 3.5768, 5.3652], [1.7884, 5.3652, 3.5768], [-0.0, 3.5768, 7.1536], [-0.0, 5.3652, 8.942], [1.7884, 3.5768, 8.942], [1.7884, 5.3652, 7.1536], [-0.0, 7.1536, -0.0], [-0.0, 8.942, 1.7884], [1.7884, 7.1536, 1.7884], [1.7884, 8.942, -0.0], [-0.0, 7.1536, 3.5768], [-0.0, 8.942, 5.3652], [1.7884, 7.1536, 5.3652], [1.7884, 8.942, 3.5768], [-0.0, 7.1536, 7.1536], [-0.0, 8.942, 8.942], [1.7884, 7.1536, 8.942], [1.7884, 8.942, 7.1536], [3.5768, -0.0, -0.0], [3.5768, 1.7884, 1.7884], [5.3652, -0.0, 1.7884], [5.3652, 1.7884, -0.0], [3.5768, -0.0, 3.5768], [3.5768, 1.7884, 5.3652], [5.3652, -0.0, 5.3652], [5.3652, 1.7884, 3.5768], [3.5768, -0.0, 7.1536], [3.5768, 1.7884, 8.942], [5.3652, -0.0, 8.942], [5.3652, 1.7884, 7.1536], [3.5768, 3.5768, -0.0], [3.5768, 5.3652, 1.7884], [5.3652, 3.5768, 1.7884], [5.3652, 5.3652, -0.0], [3.5768, 3.5768, 3.5768], [3.5768, 5.3652, 5.3652], [5.3652, 3.5768, 5.3652], [5.3652, 5.3652, 3.5768], [3.5768, 3.5768, 7.1536], [3.5768, 5.3652, 8.942], [5.3652, 3.5768, 8.942], [5.3652, 5.3652, 7.1536], [3.5768, 7.1536, -0.0], [3.5768, 8.942, 1.7884], [5.3652, 7.1536, 1.7884], [5.3652, 8.942, -0.0], [3.5768, 7.1536, 3.5768], [3.5768, 8.942, 5.3652], [5.3652, 7.1536, 5.3652], [5.3652, 8.942, 3.5768], [3.5768, 7.1536, 7.1536], [3.5768, 8.942, 8.942], [5.3652, 7.1536, 8.942], [5.3652, 8.942, 7.1536], [7.1536, -0.0, -0.0], [7.1536, 1.7884, 1.7884], [8.942, -0.0, 1.7884], [8.942, 1.7884, -0.0], [7.1536, -0.0, 3.5768], [7.1536, 1.7884, 5.3652], [8.942, -0.0, 5.3652], [8.942, 1.7884, 3.5768], [7.1536, -0.0, 7.1536], [7.1536, 1.7884, 8.942], [8.942, -0.0, 8.942], [8.942, 1.7884, 7.1536], [7.1536, 3.5768, -0.0], [7.1536, 5.3652, 1.7884], [8.942, 3.5768, 1.7884], [8.942, 5.3652, -0.0], [7.1536, 3.5768, 3.5768], [7.1536, 5.3652, 5.3652], [8.942, 3.5768, 5.3652], [8.942, 5.3652, 3.5768], [7.1536, 3.5768, 7.1536], [7.1536, 5.3652, 8.942], [8.942, 3.5768, 8.942], [8.942, 5.3652, 7.1536], [7.1536, 7.1536, -0.0], [7.1536, 8.942, 1.7884], [8.942, 7.1536, 1.7884], [8.942, 8.942, -0.0], [7.1536, 7.1536, 3.5768], [7.1536, 8.942, 5.3652], [8.942, 7.1536, 5.3652], [8.942, 8.942, 3.5768], [7.1536, 7.1536, 7.1536], [7.1536, 8.942, 8.942], [8.942, 7.1536, 8.942], [8.942, 8.942, 7.1536]]}}, {"cell": "grain with one V", "site": "in place of one Cu, 12 neighbours at 2.56 Å and the next at 3.57, +1.9 µB", "energy_from_the_grain_eV": 0.0, "dft_version": "0.2.0", "k_mesh": [6, 6, 6], "energy_eV": -712458.4414059037, "stress_GPa": [[-0.5405, -0.0, -0.0], [-0.0, -0.5405, -0.0], [-0.0, -0.0, -0.5405]], "total_site_moment_bohr_magnetons": 2.38, "start_made_by": "relaxation in the learned potential PET-OMat", "start_angstrom": {"symbols": ["V", "Cu", "Cu", "Cu", "Cu", "Cu", "Cu", "Cu", "Cu", "Cu", "Cu", "Cu", "Cu", "Cu", "Cu", "Cu", "Cu", "Cu", "Cu", "Cu", "Cu", "Cu", "Cu", "Cu", "Cu", "Cu", "Cu", "Cu", "Cu", "Cu", "Cu", "Cu", "Cu", "Cu", "Cu", "Cu", "Cu", "Cu", "Cu", "Cu", "Cu", "Cu", "Cu", "Cu", "Cu", "Cu", "Cu", "Cu", "Cu", "Cu", "Cu", "Cu", "Cu", "Cu", "Cu", "Cu", "Cu", "Cu", "Cu", "Cu", "Cu", "Cu", "Cu", "Cu", "Cu", "Cu", "Cu", "Cu", "Cu", "Cu", "Cu", "Cu", "Cu", "Cu", "Cu", "Cu", "Cu", "Cu", "Cu", "Cu", "Cu", "Cu", "Cu", "Cu", "Cu", "Cu", "Cu", "Cu", "Cu", "Cu", "Cu", "Cu", "Cu", "Cu", "Cu", "Cu", "Cu", "Cu", "Cu", "Cu", "Cu", "Cu", "Cu", "Cu", "Cu", "Cu", "Cu", "Cu"], "cell": [[10.7304, 0.0, 0.0], [0.0, 10.7304, 0.0], [0.0, 0.0, 10.7304]], "positions": [[0.001142, 0.002503, 0.005775], [0.001142, 1.803417, 1.806689], [1.802056, 0.002503, 1.806689], [1.802056, 1.803417, 0.005775], [0.001142, 0.002503, 3.580952], [0.001142, 1.790839, 5.370975], [1.789477, 0.002503, 5.370975], [1.793294, 1.794655, 3.587425], [0.001142, 0.002503, 7.160998], [0.001142, 1.803417, 8.935261], [1.802056, 0.002503, 8.935261], [1.793294, 1.794655, 7.154525], [0.001142, 3.57768, 0.005775], [0.001142, 5.367703, 1.794111], [1.793294, 3.584153, 1.797927], [1.789477, 5.367703, 0.005775], [0.001142, 3.58743, 3.590702], [0.001142, 5.367703, 5.370975], [1.791211, 3.581134, 5.370975], [1.791211, 5.367703, 3.584406], [0.001142, 3.58743, 7.151248], [0.001142, 5.367703, 8.947839], [1.793294, 3.584153, 8.944023], [1.791211, 5.367703, 7.157545], [0.001142, 7.157727, 0.005775], [0.001142, 8.931989, 1.806689], [1.793294, 7.151253, 1.797927], [1.802056, 8.931989, 0.005775], [0.001142, 7.147976, 3.590702], [0.001142, 8.944567, 5.370975], [1.791211, 7.154273, 5.370975], [1.793294, 8.940751, 3.587425], [0.001142, 7.147976, 7.151248], [0.001142, 8.931989, 8.935261], [1.793294, 7.151253, 8.944023], [1.793294, 8.940751, 7.154525], [3.576318, 0.002503, 0.005775], [3.582792, 1.794655, 1.797927], [5.366342, 0.002503, 1.794111], [5.366342, 1.790839, 0.005775], [3.586069, 0.002503, 3.590702], [3.579772, 1.792572, 5.370975], [5.366342, 0.002503, 5.370975], [5.366342, 1.792572, 3.584406], [3.586069, 0.002503, 7.151248], [3.582792, 1.794655, 8.944023], [5.366342, 0.002503, 8.947839], [5.366342, 1.792572, 7.157545], [3.586069, 3.58743, 0.005775], [3.579772, 5.367703, 1.795844], [5.366342, 3.581134, 1.795844], [5.366342, 5.367703, 0.005775], [3.580167, 3.581529, 3.584801], [3.579422, 5.367703, 5.370975], [5.366342, 3.580784, 5.370975], [5.366342, 5.367703, 3.584055], [3.580167, 3.581529, 7.157149], [3.579772, 5.367703, 8.946106], [5.366342, 3.581134, 8.946106], [5.366342, 5.367703, 7.157895], [3.586069, 7.147976, 0.005775], [3.582792, 8.940751, 1.797927], [5.366342, 7.154273, 1.795844], [5.366342, 8.944567, 0.005775], [3.580167, 7.153877, 3.584801], [3.579772, 8.942834, 5.370975], [5.366342, 7.154623, 5.370975], [5.366342, 8.942834, 3.584406], [3.580167, 7.153877, 7.157149], [3.582792, 8.940751, 8.944023], [5.366342, 7.154273, 8.946106], [5.366342, 8.942834, 7.157545], [7.156365, 0.002503, 0.005775], [7.149892, 1.794655, 1.797927], [8.930627, 0.002503, 1.806689], [8.930627, 1.803417, 0.005775], [7.146615, 0.002503, 3.590702], [7.152911, 1.792572, 5.370975], [8.943206, 0.002503, 5.370975], [8.93939, 1.794655, 3.587425], [7.146615, 0.002503, 7.151248], [7.149892, 1.794655, 8.944023], [8.930627, 0.002503, 8.935261], [8.93939, 1.794655, 7.154525], [7.146615, 3.58743, 0.005775], [7.152911, 5.367703, 1.795844], [8.93939, 3.584153, 1.797927], [8.943206, 5.367703, 0.005775], [7.152516, 3.581529, 3.584801], [7.153261, 5.367703, 5.370975], [8.941473, 3.581134, 5.370975], [8.941473, 5.367703, 3.584406], [7.152516, 3.581529, 7.157149], [7.152911, 5.367703, 8.946106], [8.93939, 3.584153, 8.944023], [8.941473, 5.367703, 7.157545], [7.146615, 7.147976, 0.005775], [7.149892, 8.940751, 1.797927], [8.93939, 7.151253, 1.797927], [8.930627, 8.931989, 0.005775], [7.152516, 7.153877, 3.584801], [7.152911, 8.942834, 5.370975], [8.941473, 7.154273, 5.370975], [8.93939, 8.940751, 3.587425], [7.152516, 7.153877, 7.157149], [7.149892, 8.940751, 8.944023], [8.93939, 7.151253, 8.944023], [8.93939, 8.940751, 7.154525]]}, "relaxed_by_dft_angstrom": {"symbols": ["V", "Cu", "Cu", "Cu", "Cu", "Cu", "Cu", "Cu", "Cu", "Cu", "Cu", "Cu", "Cu", "Cu", "Cu", "Cu", "Cu", "Cu", "Cu", "Cu", "Cu", "Cu", "Cu", "Cu", "Cu", "Cu", "Cu", "Cu", "Cu", "Cu", "Cu", "Cu", "Cu", "Cu", "Cu", "Cu", "Cu", "Cu", "Cu", "Cu", "Cu", "Cu", "Cu", "Cu", "Cu", "Cu", "Cu", "Cu", "Cu", "Cu", "Cu", "Cu", "Cu", "Cu", "Cu", "Cu", "Cu", "Cu", "Cu", "Cu", "Cu", "Cu", "Cu", "Cu", "Cu", "Cu", "Cu", "Cu", "Cu", "Cu", "Cu", "Cu", "Cu", "Cu", "Cu", "Cu", "Cu", "Cu", "Cu", "Cu", "Cu", "Cu", "Cu", "Cu", "Cu", "Cu", "Cu", "Cu", "Cu", "Cu", "Cu", "Cu", "Cu", "Cu", "Cu", "Cu", "Cu", "Cu", "Cu", "Cu", "Cu", "Cu", "Cu", "Cu", "Cu", "Cu", "Cu", "Cu"], "cell": [[10.7304, 0.0, 0.0], [0.0, 10.7304, 0.0], [0.0, 0.0, 10.7304]], "positions": [[0.001142, 0.002503, 0.005775], [0.001142, 1.814566, 1.817838], [1.813205, 0.002503, 1.817838], [1.813205, 1.814566, 0.005775], [0.001142, 0.002503, 3.575823], [0.001142, 1.789527, 5.370975], [1.788166, 0.002503, 5.370975], [1.794207, 1.795568, 3.589058], [0.001142, 0.002503, 7.166127], [0.001142, 1.814566, 8.924112], [1.813205, 0.002503, 8.924112], [1.794207, 1.795568, 7.152892], [0.001142, 3.572552, 0.005775], [0.001142, 5.367703, 1.792799], [1.794207, 3.585786, 1.79884], [1.788166, 5.367703, 0.005775], [0.001142, 3.590031, 3.593303], [0.001142, 5.367703, 5.370975], [1.791805, 3.581475, 5.370975], [1.791805, 5.367703, 3.584747], [0.001142, 3.590031, 7.148647], [0.001142, 5.367703, 8.949151], [1.794207, 3.585786, 8.94311], [1.791805, 5.367703, 7.157203], [0.001142, 7.162855, 0.005775], [0.001142, 8.92084, 1.817838], [1.794207, 7.14962, 1.79884], [1.813205, 8.92084, 0.005775], [0.001142, 7.145375, 3.593303], [0.001142, 8.945879, 5.370975], [1.791805, 7.153931, 5.370975], [1.794207, 8.939838, 3.589058], [0.001142, 7.145375, 7.148647], [0.001142, 8.92084, 8.924112], [1.794207, 7.14962, 8.94311], [1.794207, 8.939838, 7.152892], [3.57119, 0.002503, 0.005775], [3.584425, 1.795568, 1.79884], [5.366342, 0.002503, 1.792799], [5.366342, 1.789527, 0.005775], [3.58867, 0.002503, 3.593303], [3.580114, 1.793167, 5.370975], [5.366342, 0.002503, 5.370975], [5.366342, 1.793167, 3.584747], [3.58867, 0.002503, 7.148647], [3.584425, 1.795568, 8.94311], [5.366342, 0.002503, 8.949151], [5.366342, 1.793167, 7.157203], [3.58867, 3.590031, 0.005775], [3.580114, 5.367703, 1.796439], [5.366342, 3.581475, 1.796439], [5.366342, 5.367703, 0.005775], [3.58019, 3.581551, 3.584823], [3.579692, 5.367703, 5.370975], [5.366342, 3.581054, 5.370975], [5.366342, 5.367703, 3.584326], [3.58019, 3.581551, 7.157127], [3.580114, 5.367703, 8.945512], [5.366342, 3.581475, 8.945512], [5.366342, 5.367703, 7.157624], [3.58867, 7.145375, 0.005775], [3.584425, 8.939838, 1.79884], [5.366342, 7.153931, 1.796439], [5.366342, 8.945879, 0.005775], [3.58019, 7.153855, 3.584823], [3.580114, 8.94224, 5.370975], [5.366342, 7.154352, 5.370975], [5.366342, 8.94224, 3.584747], [3.58019, 7.153855, 7.157127], [3.584425, 8.939838, 8.94311], [5.366342, 7.153931, 8.945512], [5.366342, 8.94224, 7.157203], [7.161493, 0.002503, 0.005775], [7.148259, 1.795568, 1.79884], [8.919479, 0.002503, 1.817838], [8.919479, 1.814566, 0.005775], [7.144014, 0.002503, 3.593303], [7.15257, 1.793167, 5.370975], [8.944518, 0.002503, 5.370975], [8.938477, 1.795568, 3.589058], [7.144014, 0.002503, 7.148647], [7.148259, 1.795568, 8.94311], [8.919479, 0.002503, 8.924112], [8.938477, 1.795568, 7.152892], [7.144014, 3.590031, 0.005775], [7.15257, 5.367703, 1.796439], [8.938477, 3.585786, 1.79884], [8.944518, 5.367703, 0.005775], [7.152494, 3.581551, 3.584823], [7.152991, 5.367703, 5.370975], [8.940878, 3.581475, 5.370975], [8.940878, 5.367703, 3.584747], [7.152494, 3.581551, 7.157127], [7.15257, 5.367703, 8.945512], [8.938477, 3.585786, 8.94311], [8.940878, 5.367703, 7.157203], [7.144014, 7.145375, 0.005775], [7.148259, 8.939838, 1.79884], [8.938477, 7.14962, 1.79884], [8.919479, 8.92084, 0.005775], [7.152494, 7.153855, 3.584823], [7.15257, 8.94224, 5.370975], [8.940878, 7.153931, 5.370975], [8.938477, 8.939838, 3.589058], [7.152494, 7.153855, 7.157127], [7.148259, 8.939838, 8.94311], [8.938477, 7.14962, 8.94311], [8.938477, 8.939838, 7.152892]]}}, {"cell": "close-packed stack, pure, with no fault", "dft_version": "0.2.0", "k_mesh": [17, 17, 6], "energy_eV": -159149.63501118048, "stress_GPa": [[0.0188, -0.0, 0.0], [-0.0, 0.0188, -0.0], [0.0, -0.0, -0.026]], "total_site_moment_bohr_magnetons": 0.0, "start_made_by": "the ideal lattice", "start_angstrom": {"symbols": ["Cu", "Cu", "Cu", "Cu", "Cu", "Cu", "Cu", "Cu", "Cu", "Cu", "Cu", "Cu", "Cu", "Cu", "Cu", "Cu", "Cu", "Cu", "Cu", "Cu", "Cu", "Cu", "Cu", "Cu"], "cell": [[5.058642, -0.0, 0.0], [2.529321, 4.380912, 0.0], [0.0, -0.0, 12.391091]], "positions": [[0.0, 0.0, 0.0], [1.26466, 2.190456, 0.0], [2.529321, -0.0, 0.0], [3.793981, 2.190456, 0.0], [1.26466, 0.730152, 2.065182], [2.529321, 2.920608, 2.065182], [3.793981, 0.730152, 2.065182], [5.058642, 2.920608, 2.065182], [2.529321, 1.460304, 4.130364], [3.793981, 3.65076, 4.130364], [5.058642, 1.460304, 4.130364], [6.323302, 3.65076, 4.130364], [3.793981, 2.190456, 6.195546], [2.529321, -0.0, 6.195546], [1.26466, 2.190456, 6.195546], [0.0, -0.0, 6.195546], [5.058642, 2.920608, 8.260728], [3.793981, 0.730152, 8.260728], [2.529321, 2.920608, 8.260728], [1.26466, 0.730152, 8.260728], [6.323302, 3.65076, 10.32591], [5.058642, 1.460304, 10.32591], [3.793981, 3.65076, 10.32591], [2.529321, 1.460304, 10.32591]]}, "relaxed_by_dft_angstrom": {"symbols": ["Cu", "Cu", "Cu", "Cu", "Cu", "Cu", "Cu", "Cu", "Cu", "Cu", "Cu", "Cu", "Cu", "Cu", "Cu", "Cu", "Cu", "Cu", "Cu", "Cu", "Cu", "Cu", "Cu", "Cu"], "cell": [[5.058642, 0.0, 0.0], [2.529321, 4.380912, 0.0], [0.0, 0.0, 12.391091]], "positions": [[-0.0, -0.0, 0.0], [1.26466, 2.190456, 0.0], [2.529321, -0.0, 0.0], [3.793981, 2.190456, 0.0], [1.26466, 0.730152, 2.065182], [2.529321, 2.920608, 2.065182], [3.793981, 0.730152, 2.065182], [5.058642, 2.920608, 2.065182], [2.529321, 1.460304, 4.130364], [3.793981, 3.65076, 4.130364], [5.058642, 1.460304, 4.130364], [6.323302, 3.65076, 4.130364], [3.793981, 2.190456, 6.195546], [2.529321, -0.0, 6.195546], [1.26466, 2.190456, 6.195546], [-0.0, -0.0, 6.195546], [5.058642, 2.920608, 8.260728], [3.793981, 0.730152, 8.260728], [2.529321, 2.920608, 8.260728], [1.26466, 0.730152, 8.260728], [6.323302, 3.65076, 10.32591], [5.058642, 1.460304, 10.32591], [3.793981, 3.65076, 10.32591], [2.529321, 1.460304, 10.32591]]}}, {"cell": "close-packed stack, pure, with a fault", "dft_version": "0.2.0", "k_mesh": [17, 17, 6], "energy_eV": -159149.56436518327, "stress_GPa": [[0.0863, -0.001, 0.0045], [-0.001, 0.0851, -0.0026], [0.0045, -0.0026, -0.3107]], "total_site_moment_bohr_magnetons": 0.0, "start_made_by": "the ideal lattice", "start_angstrom": {"symbols": ["Cu", "Cu", "Cu", "Cu", "Cu", "Cu", "Cu", "Cu", "Cu", "Cu", "Cu", "Cu", "Cu", "Cu", "Cu", "Cu", "Cu", "Cu", "Cu", "Cu", "Cu", "Cu", "Cu", "Cu"], "cell": [[5.058642, -0.0, 0.0], [2.529321, 4.380912, 0.0], [-1.26466, 0.730152, 12.391091]], "positions": [[0.0, 0.0, 0.0], [1.26466, 2.190456, 0.0], [2.529321, -0.0, 0.0], [3.793981, 2.190456, 0.0], [1.26466, 0.730152, 2.065182], [2.529321, 2.920608, 2.065182], [3.793981, 0.730152, 2.065182], [5.058642, 2.920608, 2.065182], [2.529321, 1.460304, 4.130364], [3.793981, 3.65076, 4.130364], [5.058642, 1.460304, 4.130364], [6.323302, 3.65076, 4.130364], [3.793981, 2.190456, 6.195546], [5.058642, 4.380912, 6.195546], [1.26466, 2.190456, 6.195546], [2.529321, 4.380912, 6.195546], [5.058642, 2.920608, 8.260728], [3.793981, 0.730152, 8.260728], [2.529321, 2.920608, 8.260728], [1.26466, 0.730152, 8.260728], [1.26466, 3.65076, 10.32591], [0.0, 1.460304, 10.32591], [3.793981, 3.65076, 10.32591], [2.529321, 1.460304, 10.32591]]}, "relaxed_by_dft_angstrom": {"symbols": ["Cu", "Cu", "Cu", "Cu", "Cu", "Cu", "Cu", "Cu", "Cu", "Cu", "Cu", "Cu", "Cu", "Cu", "Cu", "Cu", "Cu", "Cu", "Cu", "Cu", "Cu", "Cu", "Cu", "Cu"], "cell": [[5.058642, 0.0, 0.0], [2.529321, 4.380912, 0.0], [-1.26466, 0.730152, 12.391091]], "positions": [[2.9e-05, -1.7e-05, 0.003569], [1.264689, 2.190439, 0.003569], [2.52935, -1.7e-05, 0.003569], [3.79401, 2.190439, 0.003569], [1.264682, 0.730139, 2.069665], [2.529342, 2.920595, 2.069665], [3.794003, 0.730139, 2.069665], [5.058663, 2.920595, 2.069665], [2.52933, 1.460299, 4.131481], [3.793991, 3.650755, 4.131481], [5.058651, 1.460299, 4.131481], [6.323312, 3.650755, 4.131481], [3.793972, 2.190461, 6.194429], [5.058632, 4.380917, 6.194429], [1.264651, 2.190461, 6.194429], [2.529311, 4.380917, 6.194429], [5.05862, 2.920621, 8.256245], [3.79396, 0.730165, 8.256245], [2.529299, 2.920621, 8.256245], [1.264639, 0.730165, 8.256245], [1.264631, 3.650777, 10.322341], [-2.9e-05, 1.460321, 10.322341], [3.793952, 3.650777, 10.322341], [2.529292, 1.460321, 10.322341]]}}, {"cell": "close-packed stack, one V, with no fault", "dft_version": "0.2.0", "k_mesh": [17, 17, 6], "energy_eV": -155434.6025632632, "stress_GPa": [[-0.3468, -0.0, 0.0], [-0.0, -0.3468, -0.0], [0.0, -0.0, -0.0662]], "total_site_moment_bohr_magnetons": 2.65, "start_made_by": "the ideal lattice", "start_angstrom": {"symbols": ["V", "Cu", "Cu", "Cu", "Cu", "Cu", "Cu", "Cu", "Cu", "Cu", "Cu", "Cu", "Cu", "Cu", "Cu", "Cu", "Cu", "Cu", "Cu", "Cu", "Cu", "Cu", "Cu", "Cu"], "cell": [[5.082684, 0.0, 0.0], [2.541342, 4.401733, 0.0], [0.0, 0.0, 12.449981]], "positions": [[0.0, 0.0, 0.0], [1.270671, 2.200867, 0.0], [2.541342, 0.0, 0.0], [3.812013, 2.200867, 0.0], [1.270671, 0.733622, 2.074997], [2.541342, 2.934489, 2.074997], [3.812013, 0.733622, 2.074997], [5.082684, 2.934489, 2.074997], [2.541342, 1.467244, 4.149994], [3.812013, 3.668111, 4.149994], [5.082684, 1.467244, 4.149994], [6.353354, 3.668111, 4.149994], [3.812013, 2.200867, 6.224991], [2.541342, 0.0, 6.224991], [1.270671, 2.200867, 6.224991], [-0.0, 0.0, 6.224991], [5.082684, 2.934489, 8.299987], [3.812013, 0.733622, 8.299987], [2.541342, 2.934489, 8.299987], [1.270671, 0.733622, 8.299987], [6.353354, 3.668111, 10.374984], [5.082684, 1.467244, 10.374984], [3.812013, 3.668111, 10.374984], [2.541342, 1.467244, 10.374984]]}, "relaxed_by_dft_angstrom": {"symbols": ["V", "Cu", "Cu", "Cu", "Cu", "Cu", "Cu", "Cu", "Cu", "Cu", "Cu", "Cu", "Cu", "Cu", "Cu", "Cu", "Cu", "Cu", "Cu", "Cu", "Cu", "Cu", "Cu", "Cu"], "cell": [[5.082684, 0.0, 0.0], [2.541342, 4.401733, 0.0], [0.0, 0.0, 12.449981]], "positions": [[-0.0, 0.0, 0.0], [1.270671, 2.200867, 0.0], [2.541342, 0.0, 0.0], [3.812013, 2.200867, 0.0], [1.280202, 0.739125, 2.113974], [2.541342, 2.923483, 2.113974], [3.802482, 0.739125, 2.113974], [5.082684, 2.934489, 2.064123], [2.541342, 1.467244, 4.185787], [3.815935, 3.665847, 4.159706], [5.082684, 1.471773, 4.159706], [6.349433, 3.665847, 4.159706], [3.812013, 2.200867, 6.224991], [2.541342, 0.0, 6.224991], [1.270671, 2.200867, 6.224991], [-0.0, 0.0, 6.224991], [5.082684, 2.934489, 8.264194], [3.808091, 0.735886, 8.290275], [2.541342, 2.92996, 8.290275], [1.274593, 0.735886, 8.290275], [6.343824, 3.662608, 10.336008], [5.082684, 1.47825, 10.336008], [3.821544, 3.662608, 10.336008], [2.541342, 1.467244, 10.385858]]}}, {"cell": "close-packed stack, one V in layer 1 from a fault", "dft_version": "0.2.0", "k_mesh": [17, 17, 6], "energy_eV": -155434.5264824124, "stress_GPa": [[-0.3428, 0.0112, -0.0722], [0.0112, -0.3298, 0.0417], [-0.0722, 0.0417, -0.2027]], "total_site_moment_bohr_magnetons": 2.58, "start_made_by": "the ideal lattice", "start_angstrom": {"symbols": ["V", "Cu", "Cu", "Cu", "Cu", "Cu", "Cu", "Cu", "Cu", "Cu", "Cu", "Cu", "Cu", "Cu", "Cu", "Cu", "Cu", "Cu", "Cu", "Cu", "Cu", "Cu", "Cu", "Cu"], "cell": [[5.082684, 0.0, 0.0], [2.541342, 4.401733, 0.0], [-1.270671, 0.733622, 12.449981]], "positions": [[0.0, 0.0, 0.0], [1.270671, 2.200867, 0.0], [2.541342, 0.0, 0.0], [3.812013, 2.200867, 0.0], [1.270671, 0.733622, 2.074997], [2.541342, 2.934489, 2.074997], [3.812013, 0.733622, 2.074997], [5.082684, 2.934489, 2.074997], [2.541342, 1.467244, 4.149994], [3.812013, 3.668111, 4.149994], [5.082684, 1.467244, 4.149994], [6.353354, 3.668111, 4.149994], [3.812013, 2.200867, 6.224991], [5.082684, 4.401733, 6.224991], [1.270671, 2.200867, 6.224991], [2.541342, 4.401733, 6.224991], [5.082684, 2.934489, 8.299987], [3.812013, 0.733622, 8.299987], [2.541342, 2.934489, 8.299987], [1.270671, 0.733622, 8.299987], [1.270671, 3.668111, 10.374984], [0.0, 1.467244, 10.374984], [3.812013, 3.668111, 10.374984], [2.541342, 1.467244, 10.374984]]}, "relaxed_by_dft_angstrom": {"symbols": ["V", "Cu", "Cu", "Cu", "Cu", "Cu", "Cu", "Cu", "Cu", "Cu", "Cu", "Cu", "Cu", "Cu", "Cu", "Cu", "Cu", "Cu", "Cu", "Cu", "Cu", "Cu", "Cu", "Cu"], "cell": [[5.082684, 0.0, 0.0], [2.541342, 4.401733, 0.0], [-1.270671, 0.733622, 12.449981]], "positions": [[-0.000208, 0.00012, 0.000335], [1.284699, 2.192767, 0.003136], [2.541324, 0.01644, 0.003183], [3.797766, 2.192662, 0.003183], [1.278787, 0.73935, 2.119411], [2.54044, 2.924596, 2.119411], [3.800121, 0.740488, 2.121687], [5.08131, 2.935282, 2.054785], [2.538826, 1.468697, 4.192288], [3.816359, 3.665602, 4.162201], [5.082557, 1.474324, 4.157546], [6.34716, 3.664681, 4.157546], [3.815565, 2.200372, 6.225727], [5.084888, 4.398904, 6.225727], [1.266759, 2.203125, 6.227951], [2.539133, 4.403008, 6.21706], [5.07887, 2.936691, 8.282027], [3.812948, 0.733082, 8.286269], [2.54578, 2.935913, 8.2759], [1.271656, 0.729067, 8.2759], [1.273217, 3.654641, 10.332666], [0.012938, 1.471775, 10.332666], [3.813464, 3.667273, 10.389652], [2.533215, 1.471937, 10.333555]]}}, {"cell": "close-packed stack, one V in layer 2 from a fault", "dft_version": "0.2.0", "k_mesh": [17, 17, 6], "energy_eV": -155434.52259705384, "stress_GPa": [[-0.3264, -0.007, -0.0754], [-0.007, -0.3345, 0.0435], [-0.0754, 0.0435, -0.1891]], "total_site_moment_bohr_magnetons": 2.58, "start_made_by": "the ideal lattice", "start_angstrom": {"symbols": ["Cu", "Cu", "Cu", "Cu", "V", "Cu", "Cu", "Cu", "Cu", "Cu", "Cu", "Cu", "Cu", "Cu", "Cu", "Cu", "Cu", "Cu", "Cu", "Cu", "Cu", "Cu", "Cu", "Cu"], "cell": [[5.082684, 0.0, 0.0], [2.541342, 4.401733, 0.0], [-1.270671, 0.733622, 12.449981]], "positions": [[0.0, 0.0, 0.0], [1.270671, 2.200867, 0.0], [2.541342, 0.0, 0.0], [3.812013, 2.200867, 0.0], [1.270671, 0.733622, 2.074997], [2.541342, 2.934489, 2.074997], [3.812013, 0.733622, 2.074997], [5.082684, 2.934489, 2.074997], [2.541342, 1.467244, 4.149994], [3.812013, 3.668111, 4.149994], [5.082684, 1.467244, 4.149994], [6.353354, 3.668111, 4.149994], [3.812013, 2.200867, 6.224991], [5.082684, 4.401733, 6.224991], [1.270671, 2.200867, 6.224991], [2.541342, 4.401733, 6.224991], [5.082684, 2.934489, 8.299987], [3.812013, 0.733622, 8.299987], [2.541342, 2.934489, 8.299987], [1.270671, 0.733622, 8.299987], [1.270671, 3.668111, 10.374984], [0.0, 1.467244, 10.374984], [3.812013, 3.668111, 10.374984], [2.541342, 1.467244, 10.374984]]}, "relaxed_by_dft_angstrom": {"symbols": ["Cu", "Cu", "Cu", "Cu", "V", "Cu", "Cu", "Cu", "Cu", "Cu", "Cu", "Cu", "Cu", "Cu", "Cu", "Cu", "Cu", "Cu", "Cu", "Cu", "Cu", "Cu", "Cu", "Cu"], "cell": [[5.082684, 0.0, 0.0], [2.541342, 4.401733, 0.0], [-1.270671, 0.733622, 12.449981]], "positions": [[-0.010072, -0.005535, -0.031695], [1.270428, 2.212357, -0.031695], [2.553571, -0.00706, -0.034421], [3.813038, 2.200275, 0.006961], [1.270758, 0.733572, 2.076916], [2.541907, 2.934163, 2.078389], [3.811889, 0.734421, 2.078127], [5.08193, 2.934197, 2.078127], [2.549927, 1.472393, 4.18913], [3.811847, 3.658102, 4.18913], [5.07084, 1.474082, 4.190219], [6.35175, 3.669037, 4.139856], [3.810186, 2.201921, 6.261795], [5.085793, 4.399938, 6.238988], [1.270625, 2.205804, 6.230237], [2.537044, 4.399304, 6.230237], [5.086372, 2.932558, 8.297527], [3.815529, 0.731393, 8.297527], [2.537973, 2.936434, 8.296888], [1.26793, 0.735205, 8.291917], [1.274403, 3.665956, 10.357303], [0.000792, 1.466787, 10.364981], [3.810083, 3.665045, 10.351683], [2.543032, 1.470449, 10.351683]]}}, {"cell": "close-packed stack, one V in layer 3 from a fault", "dft_version": "0.2.0", "k_mesh": [17, 17, 6], "energy_eV": -155434.527236205, "stress_GPa": [[-0.3035, -0.0115, -0.0775], [-0.0115, -0.3168, 0.0447], [-0.0775, 0.0447, -0.2092]], "total_site_moment_bohr_magnetons": 2.58, "start_made_by": "the ideal lattice", "start_angstrom": {"symbols": ["Cu", "Cu", "Cu", "Cu", "Cu", "Cu", "Cu", "Cu", "V", "Cu", "Cu", "Cu", "Cu", "Cu", "Cu", "Cu", "Cu", "Cu", "Cu", "Cu", "Cu", "Cu", "Cu", "Cu"], "cell": [[5.082684, 0.0, 0.0], [2.541342, 4.401733, 0.0], [-1.270671, 0.733622, 12.449981]], "positions": [[0.0, 0.0, 0.0], [1.270671, 2.200867, 0.0], [2.541342, 0.0, 0.0], [3.812013, 2.200867, 0.0], [1.270671, 0.733622, 2.074997], [2.541342, 2.934489, 2.074997], [3.812013, 0.733622, 2.074997], [5.082684, 2.934489, 2.074997], [2.541342, 1.467244, 4.149994], [3.812013, 3.668111, 4.149994], [5.082684, 1.467244, 4.149994], [6.353354, 3.668111, 4.149994], [3.812013, 2.200867, 6.224991], [5.082684, 4.401733, 6.224991], [1.270671, 2.200867, 6.224991], [2.541342, 4.401733, 6.224991], [5.082684, 2.934489, 8.299987], [3.812013, 0.733622, 8.299987], [2.541342, 2.934489, 8.299987], [1.270671, 0.733622, 8.299987], [1.270671, 3.668111, 10.374984], [0.0, 1.467244, 10.374984], [3.812013, 3.668111, 10.374984], [2.541342, 1.467244, 10.374984]]}, "relaxed_by_dft_angstrom": {"symbols": ["Cu", "Cu", "Cu", "Cu", "Cu", "Cu", "Cu", "Cu", "V", "Cu", "Cu", "Cu", "Cu", "Cu", "Cu", "Cu", "Cu", "Cu", "Cu", "Cu", "Cu", "Cu", "Cu", "Cu"], "cell": [[5.082684, 0.0, 0.0], [2.541342, 4.401733, 0.0], [-1.270671, 0.733622, 12.449981]], "positions": [[0.001009, -0.000583, -0.034058], [1.268173, 2.202309, -0.009549], [2.541604, -0.003655, -0.003473], [3.81531, 2.202467, -0.003473], [1.261883, 0.728659, 2.041765], [2.541246, 2.944581, 2.041765], [3.823209, 0.727158, 2.039978], [5.083778, 2.933857, 2.088666], [2.541264, 1.46729, 4.151637], [3.81196, 3.668142, 4.150432], [5.082541, 1.467398, 4.150323], [6.353151, 3.668158, 4.150323], [3.820703, 2.205987, 6.262014], [5.082595, 4.391647, 6.262014], [1.258802, 2.207719, 6.263071], [2.539767, 4.402642, 6.213204], [5.080675, 2.935649, 8.3335], [3.815187, 0.73179, 8.310605], [2.541659, 2.939329, 8.302135], [1.266638, 0.730928, 8.302135], [1.274536, 3.664138, 10.371724], [0.005373, 1.465884, 10.371724], [3.809142, 3.669769, 10.375322], [2.537371, 1.469537, 10.36803]]}}], "run_times": ["r²SCAN equation of state in the DFT code (1 atoms): 16 s on 16 vCPUs (Intel Xeon).", "vibrations with the learned potential PET-OMat (108 atoms): 66 s on 16 vCPUs (Intel Xeon).", "search for sites, and vibrations, with the learned potential PET-OMat (108 atoms): 95 s on 16 vCPUs (AMD EPYC).", "r²SCAN relaxation, 3 runs (24 to 108 atoms): 39 to 1,195 s each on 16 vCPUs (AMD EPYC, Intel Xeon).", "r²SCAN relaxation, 5 runs (24 atoms): 69 to 644 s each on 60 vCPUs (AMD EPYC).", "search for states of lower symmetry with the learned potential PET-OMat (24 atoms): 15 s on 16 vCPUs (AMD EPYC)."]}